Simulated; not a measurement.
{"formula": "BaB2O4", "space_group": "R-3c", "property": "lattice thermal conductivity", "of": {"temperature_K": 300}, "method": {"name": "the phonons' Boltzmann equation with three-phonon, four-phonon and isotope scattering, and wave-like tunnelling between branches, on forces from r²SCAN", "program": "The DFT code, and phono3py 4.13, with our own scripts for the force constants, the four-phonon rates and the isotopes' scattering", "known_error": "In our test of r²SCAN near 300 K on 44 crystals that are bonded in three dimensions, it lay typically 13% above single crystals' measured values and 50% above polycrystals', and one in ten was off by a factor of 2. Our first tests had four-phonon rates from the quartic constants alone. With this record's method, on r²SCAN's or r²SCAN+rVV10's forces from the DFT code, 68 crystals' conductivities near 300 K lay a median of 12% above their measured values, and missed them by a factor of 1.3 on average. Most of those have no molecular ion."}, "notes": ["The conductivity is a mean over directions, for the perfect lattice as it is at 0 K, whether or not that survives to this temperature.", "The force constants were fitted to the forces in 34 randomly displaced supercells, with Born charges found by perturbation theory with r²SCAN.", "The strongest bonds set the cubic forces' share, which says little of a loosely held atom.", "The carriers' medians are weighted by the heat that each mode carries, and that of the free path needn't be the product of the other two. These medians follow whichever modes still carry the heat, so more scattering can raise them.", "Branches are counted from the lowest at each wavevector.", "The phonons' mesh has 147 wavevectors, and a listed mode's share of the heat is that of all its equivalent wavevectors together. The modes nearest Γ also stand for the longer waves that the mesh misses, so their shares, and those of the lowest frequencies, depend on the mesh.", "Tunnelling between branches is in the conductivity, and is left out of the shares of the heat and of the medians.", "The grains' walls are taken to scatter every phonon. The values by axis within one grain have the bulk crystal's tunnelling.", "An element's sites are numbered in the order in which the structure lists them.", "Wavevectors q are in the reciprocal axes of the conventional cell.", "The remaining notes are on the crystal's structure and ground state.", "A real form can lie above another if it is made at high pressure or temperature. DFT can also misrank two forms, as r²SCAN puts rutile above anatase, and hcp Co above bcc.", "The gap in r²SCAN is typically 20 to 30% too narrow, by our tests."], "structure": {"cell": {"a": 7.247, "c": 39.425}, "sites": [["Ba", "6a", 0, 0, 0.25], ["Ba", "12c", 0, 0, 0.1506], ["B", "36f", 0.0347, 0.2115, 0.4621], ["O", "36f", 0.0098, 0.2704, 0.7974], ["O", "36f", 0.0333, 0.2051, 0.5388]], "relaxed_in": "r²SCAN", "starting_structure": "a measured one from the Crystallography Open Database"}, "values": {"conductivity_W_per_m_K": 1.7, "conductivity_by_axis_W_per_m_K": {"a": 1.7, "b": 1.7, "c": 1.6}, "isotopically_pure_conductivity_W_per_m_K": 1.7, "conductivity_in_100_nm_grains_W_per_m_K": 1.3, "conductivity_by_axis_within_one_100_nm_grain_W_per_m_K": {"a": 1.4, "b": 1.4, "c": 1.2}, "frequency_below_which_heat_is_carried_in_100_nm_grains_cm-1": {"50%": 42, "90%": 107}, "percent_of_heat_by_the_lowest_three_branches_in_100_nm_grains": 47, "lattice_thermal_diffusivity_mm2_per_s": 0.96, "isochoric_heat_capacity_MJ_per_m3_K": 1.77, "heat_carriers": {"median_free_path_nm": 24, "median_speed_km_per_s": 2.1, "median_lifetime_ps": 7.1, "percent_of_heat_capacity_that_carries_half_the_heat": 0.64}, "frequency_below_which_heat_is_carried_cm-1": {"50%": 40, "90%": 91}, "percent_of_heat_by_frequency_cm-1": {"0 to 40": 50, "40 to 60": 31, "60 to 80": 8, "80 to 100": 2, "100 to 120": 2, "120 to 140": 1, "140 to 160": 1, "over 160": 5}, "percent_of_heat_by_branch": {"1": 22, "2": 22, "3": 5, "4": 12, "5": 17, "6": 2, "7 to 126": 19}, "modes_that_carry_the_most_heat": [{"branch": 5, "at": "q = (0, 0, 1)", "equivalent_wavevectors": 2, "frequency_cm-1": 28, "speed_km_per_s": 3.1, "lifetime_ps": 46, "percent_of_heat": 6.7}, {"branch": 2, "at": "q = (1/7, 0, 0)", "equivalent_wavevectors": 6, "frequency_cm-1": 22, "speed_km_per_s": 2.9, "lifetime_ps": 22, "percent_of_heat": 6.0}, {"branch": 4, "at": "q = (1/7, 0, 0)", "equivalent_wavevectors": 6, "frequency_cm-1": 43, "speed_km_per_s": 5.2, "lifetime_ps": 6.9, "percent_of_heat": 5.9}, {"branch": 5, "at": "q = (1/7, 0, 1)", "equivalent_wavevectors": 6, "frequency_cm-1": 47, "speed_km_per_s": 4.6, "lifetime_ps": 7.0, "percent_of_heat": 4.8}, {"branch": 1, "at": "q = (0, 1/7, 1)", "equivalent_wavevectors": 6, "frequency_cm-1": 25, "speed_km_per_s": 2.1, "lifetime_ps": 28, "percent_of_heat": 4.0}, {"branch": 2, "at": "q = (1/7, 0, 1)", "equivalent_wavevectors": 6, "frequency_cm-1": 25, "speed_km_per_s": 2.3, "lifetime_ps": 24, "percent_of_heat": 4.0}, {"branch": 2, "at": "q = (0, 1/7, 1)", "equivalent_wavevectors": 6, "frequency_cm-1": 28, "speed_km_per_s": 2.7, "lifetime_ps": 17, "percent_of_heat": 4.0}, {"branch": 5, "at": "q = (0, 1/7, 1)", "equivalent_wavevectors": 6, "frequency_cm-1": 43, "speed_km_per_s": 4.4, "lifetime_ps": 6.0, "percent_of_heat": 3.8}], "heat_capacity_weighted_anharmonic_linewidth_percent_of_frequency": 3.1, "cubic_forces_at_classical_thermal_displacements_percent_of_harmonic": 13, "four_phonon_percent_of_heat_carrying_phonons_scattering": 9, "tunnelling_percent_of_conductivity": 15}, "measured": ["Measured: thermal conductivity 1.65 W/(m K) (single crystal, along c, 300 K, steady-state axial heat flow)."], "ground_state": {"method": "r²SCAN", "program": "dft", "energy_above_hull_meV_per_atom": 8, "magnetic_order": "none"}, "notes_on_the_results": {"notes": ["The isotopes' scattering is by Tamura's formula, with each atom's density of modes from our own sum over 7,936 wavevectors, in place of phono3py's widths.", "The four-phonon rates are our own sum of the golden rule. Beside the quartic constants, their amplitude has the cubic ones in second order, which cancel much of the quartic term where stiff bonds swing.", "Resonances, which the three-phonon rates already count, are subtracted from the four-phonon ones, and a rate that then falls below zero is set to zero.", "The conductivity along c may not be converged, since the mesh of phonons has no more wavevectors along c than the coarser one that checks it.", "The conductivity would be 8% higher without four-phonon scattering, and unchanged in the relaxation-time approximation.", "Our own correction for the longest sound waves, which phono3py's mesh samples poorly, gives 16% of the conductivity.", "Tunnelling isn't calculated again for the mean values without four-phonon scattering, with one isotope of each element and in grains, but is held at 0.26 W/(m K).", "By the fitted force constants, the lowest optical mode at Γ is 35 cm⁻¹, moving the atoms mostly perpendicular to c, with 59% of its kinetic energy on Ba (59% on Ba2), 31% on O (16% on O1 and 15% on O2) and 10% on B; and the lowest mode of the waves that double the cell, at q = (0, 0, 3/2), is 18 cm⁻¹, moving the atoms mostly perpendicular to c, with 62% of its kinetic energy on Ba (42% on Ba2 and 20% on Ba1) and 29% on O (15% on O2 and 14% on O1). Under 40 cm⁻¹ the fit can be off by tens of cm⁻¹, and can hide a weak instability.", "A separate calculation of its harmonic spectrum, by frozen waves, found no imaginary mode at its own wavevectors.", "The remaining notes are on the crystal's structure and ground state.", "The crystal lies 8 meV per atom above another structure of this formula, one from our own calculations in space group P2_1/c."]}, "run_times": {"this_property": ["Drawing of randomly displaced supercells: 3 s on 4 vCPUs (AMD EPYC).", "r²SCAN single point, 38 runs: from 10 s (168 atoms, 1 k-point) to 74 s (210 atoms, 4 k-points) on 16 vCPUs (AMD EPYC), summing to 13 min.", "r²SCAN DFPT permittivity and Born charges with their ground state (42 atoms, 25 k-points, further k-points of its own for the field's response): 28 s on 16 vCPUs (AMD EPYC).", "phono3py and our own script, phonon Boltzmann transport with three-phonon scattering and randomly sampled four-phonon processes, after a fit of force constants to given forces (42 atoms, 147 three-phonon q-points): 19 min on 16 vCPUs (Intel Xeon).", "Together these used 8.8 vCPU-hours."]}}